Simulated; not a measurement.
{"formula": "CaAl3Si", "space_group": "I4mm", "property": "orbital make-up of the electronic states", "method": {"name": "r²SCAN, with Löwdin's projections of the states", "program": "our DFT code", "known_error": "In our tests on 61 crystals, our DFT code and VASP agreed within 0.05 eV on a centre and 1 point on a share nine times in ten, but another choice of orbitals often changes a share by 10 to 60% of itself, and typically moves a centre by 0.1 eV, or by 0.3 for an early metal's d and 0.7 for a metal's p."}, "notes": ["Our DFT code projects the states on free atoms' orbitals, made orthogonal by Löwdin's method, and our own script averages over energy, so counts and shares are approximate.", "A shell's centre is the mean energy of the middle 80% of its filled states, over all its element's atoms, and its marks are the means around their 10% and 90% points. Its count includes its share of the bonds, so a formally empty shell has one too.", "Energies are from the Fermi level, and states are counted down to −17 eV. A shell may have gaps between its marks, so its centre is a mean and needn't be a level. Weight in a distant band can pull a mark far out, and the centre too.", "Densities of states are of both spins, and are converged to about 5%, except beside narrow peaks and in dips. Those at the Fermi level are averaged over about 0.1 eV, so beside a steep edge they take in its tail.", "The rest of the states lies in shells that aren't named, such as most elements' outer s, or in no orbital, as between the atoms. Most metals' empty p shells aren't projected on, so their neighbours' counts and shares take in part of that weight.", "The empty d shell of Ca is projected on for the shares, and not for the counts.", "The d shell of Ca is wide enough to take in part of the neighbours' states, so its weight at the Fermi level can be too high."], "structure": {"cell": {"a": 4.33, "c": 10.682}, "sites": [["Ca", "2a", 0, 0, 0], ["Al", "2a", 0, 0, 0.3808], ["Al", "4b", 0, 0.5, 0.2441], ["Si", "2a", 0, 0, 0.6136]], "relaxed_in": "r²SCAN", "starting_structure": "a calculated one from the Alexandria database"}, "values": {"filled_shells": {"Al 3p": {"electrons_per_atom": 2.3, "centre_eV": -4.0, "lower_mark_eV": -8.8, "upper_mark_eV": -1.1}, "Si 3p": {"electrons_per_atom": 3.3, "centre_eV": -3.88, "lower_mark_eV": -6.9, "upper_mark_eV": -1.4}}, "states_at_the_fermi_level_per_eV_per_atom": 0.44, "mean_states_per_eV_per_atom_in_ranges_from_the_fermi_level": {"−1.5 to 0 eV": 0.27, "−0.3 to 0 eV": 0.38, "0 to 0.3 eV": 0.5, "0 to 1.5 eV": 0.53}, "shares_at_the_fermi_level_percent": {"Al 3p": 33, "Ca 3d": 21, "Si 3p": 11, "the rest": 35}, "states_at_the_fermi_level_per_eV_per_atom_of_its_element": {"Ca 3d": 0.46, "Al 3p": 0.24, "Si 3p": 0.23}}, "ground_state": {"method": "r²SCAN", "program": "our DFT code", "energy_above_hull_meV_per_atom": 64, "magnetic_order": "none"}, "notes_on_the_results": {"notes": ["Within 1.5 eV of the Fermi level the density of states, per eV and atom and averaged over about 0.1 eV, is highest (0.73) at +1.20 eV. Within 1.5 eV of the Fermi level it is lowest (0.19) at −0.55 eV.", "The remaining notes are on the crystal's structure and ground state.", "The crystal's relaxation began in space group Cm with 5 atoms in the primitive cell, and ended within 0.03 Å of the higher symmetry of space group I4mm."]}, "run_times": {"this_property": ["Our DFT code, r²SCAN single point with density of states, 2 runs (5 atoms, 9×9×9 k-mesh, 16×16×16 k-mesh for the density of states): 19 to 26 s each on 16 vCPUs (AMD EPYC).", "Of these, the runs added for the analysis of the shells (methods run: r²SCAN) used 5.1 vCPU-minutes.", "Of these, the runs added for the analysis of the Fermi level (methods run: r²SCAN) used 6.9 vCPU-minutes.", "A calculation may also rest on runs that weren't added for it."]}}